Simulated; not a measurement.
{"case": "O in place of P at the interface of Au(001) on InP(001)", "method": "The results below are calculated by density functional theory, and not measured. Each follows the name of its functional. The learned potential PET-MAD relaxed 54 starting structures. From its lowest and displacements of the best, r²SCAN in our DFT code (PAW, 500 eV, Gaussian smearing of 0.1 eV) relaxed 13 to 0.02 eV/Å on a shifted 3×3 k-mesh, and gave the listed sites' values on 5×5. The slab has a dipole correction. Its two ends are held, at the distance that PET-MAD's relaxation or else the clean cell gave, unless r²SCAN's stress across it was over 0.3 GPa and so reset that. HSE06, also in our DFT code, ran on the whole cell at r²SCAN's structures. Its value is its difference from r²SCAN on 3×3, added to r²SCAN's. Taking that on 2×2 instead moves the energies and shifts that are given by up to 0.13 eV. Band edges are the bulk crystal's in the same functional, placed in the cell by the potential at its atoms. For the lower density, only each region's lowest site, and any undistorted rival of a distorted one, were relaxed again by r²SCAN in a wider cell, with spin where they had it and values on 3×3. The meshes leave a change of under about 0.03 eV between the densities unresolved. A site has spin only where a moment is given. Nothing has spin–orbit coupling.", "check_against_measurements": "Too few measurements were found to check this method on compounds: r²SCAN missed 5 measured shifts of the barrier, all but one by hydrogen at an unknown density, by 0.06 eV (root mean square), against 0.14 eV for guessing no change. At contacts on Si and Ge the same method failed its checks of both segregation energies and shifts. No measurement tested a segregation or partition energy at a contact on a compound, which site is lowest, the barriers themselves, or any value in HSE06 or at the lower density.", "numerical_checks": "In 24 cases at contacts, r²SCAN single points in VASP came within 0.08 eV of our DFT code's for one segregation energy each and any shift, and a finer k-mesh moved those by up to 0.04 eV. A longer search found no lower site for that energy but for a form of Se in Si that only a dense sheet can take. A slab thinner by a fifth moved four dopants' energies at one contact by up to 0.07 eV from the semiconductor's interior and 0.13 eV from the metal's.", "limits": "This is one ordered interface at 0 K, with one dopant atom in each cell. It has no steps, dislocations, vacancies, clusters or second phases, which can dominate a real sample, and nothing tests whether so much of the dopant would dissolve.", "interface": "Calculated figures here are r²SCAN's, unless another method is named. Au (fcc, space group Fm-3m, with a = 4.12 Å before straining) is laid with its (001) face on InP(001), and its [1 0 0] direction along the semiconductor's [1 1 0]. The semiconductor has r²SCAN's own lattice, and the contact is strained to fit it, by +1.3% both along that direction and across it. This orientation was picked because it fits a small cell, and needn't be the one in which a real film grows. The InP ends in a plane of 4 In. The next plane has 8 Au, and the one over it 8 Au. The bonds from the semiconductor to the contact, up to 1.2 times the sum of the covalent radii, are 16 In–Au of 2.78 to 2.93 Å. The slab has 28 Å of the semiconductor under 14 Å of the contact. The contact's far face is held on the strained crystal's sites, and is bare. Hydrogen closes 6 of the 8 bonds of the semiconductor's far face, and lone pairs fill the rest. The learned potential PET-MAD searched over where each crystal ends and how the two lie, with single atoms of Au added or removed, and r²SCAN relaxed 10 of its lowest structures. The lowest of those was taken, with chemical potentials in the middle of their range. Short anneals with that potential then found no lower arrangement of the same atoms. The search may have missed a lower structure, and kept only abrupt ones, so any mixing or further reaction of the two crystals is left out. The structure wasn't compared with a measured one.", "definitions": "The segregation energy is that of the cell with O on the lowest site found at the interface, less that with it on the lowest found in one side's interior, both in place of P. It is negative where the dopant prefers the interface, which reaches from about 5.7 Å under the boundary to 4.1 Å over it. The boundary is the height at which InP, below, meets Au. The energies in sites count from that lowest site at the interface. Every cell is neutral and has one dopant, so in an interior too the dopants form a sheet. Its carriers can pass to the other side, 1 to 2 nm away, so that reference isn't a bulk crystal's at a set Fermi level. The shift is the doped cell's barrier for electrons less the clean cell's, from the electrostatic potential at the deep atoms of each side, so that it includes any band bending in the first 1 to 2 nm. The barrier for holes changes by as much the other way. A barrier lies between the Fermi level and a band edge of bulk InP, and is negative where the Fermi level is in that band. It wasn't tried in place of In or Au or as an interstitial, where it may lie lower.", "dopant_density_in_1e14_per_cm2": 1.43, "segregation_energy_eV": {"from the interior of InP": {"r2SCAN": -0.61, "HSE06": -0.69}}, "electron_barrier_shift_eV": {"r2SCAN": -0.17, "HSE06": -0.21}, "lowest_site_at_the_interface": {"relaxed_in": "r2SCAN", "place": "the second atomic layer of InP", "sort": "in place of P", "height_over_the_boundary_A": -2.9, "neighbours": "3 In at 2.17 to 2.23 Å", "replaces_atom": 73, "moved_off_that_site_A": 0.5}, "barriers_eV": {"r2SCAN": {"clean": {"for electrons": 0.35, "for holes": 0.68}, "doped": {"for electrons": 0.18, "for holes": 0.85}}, "HSE06": {"clean": {"for electrons": 0.46, "for holes": 0.89}, "doped": {"for electrons": 0.25, "for holes": 1.1}}}, "at_a_lower_density_in_r2SCAN": {"dopant_density_in_1e14_per_cm2": 0.72, "segregation_energy_eV": {"from the interior of InP": -0.74}, "electron_barrier_shift_eV": -0.1, "neighbours_at_the_interface": "3 In at 2.16 to 2.24 Å"}, "sites": [{"relaxed_in": "r2SCAN", "place": "the interior of InP", "sort": "in place of P", "height_over_the_boundary_A": -14.3, "neighbours": "4 In at 2.31 Å", "replaces_atom": 38, "counts_as_the_interface": false, "energy_eV": {"r2SCAN": 0.61, "HSE06": 0.69}, "raises_the_upper_ends_levels_against_the_lowers_by_eV": {"r2SCAN": 0.25}}, {"relaxed_in": "r2SCAN", "place": "the sixth atomic layer of InP", "sort": "in place of P", "height_over_the_boundary_A": -8.4, "neighbours": "4 In at 2.31 to 2.32 Å", "replaces_atom": 42, "counts_as_the_interface": false, "energy_eV": {"r2SCAN": 0.57}, "raises_the_upper_ends_levels_against_the_lowers_by_eV": {"r2SCAN": 0.26}}, {"relaxed_in": "r2SCAN", "place": "the fourth atomic layer of InP", "sort": "in place of P", "height_over_the_boundary_A": -5.5, "neighbours": "4 In at 2.28 to 2.33 Å", "replaces_atom": 71, "counts_as_the_interface": true, "energy_eV": {"r2SCAN": 0.39, "HSE06": 0.47}, "electron_barrier_shift_eV": {"r2SCAN": -0.26, "HSE06": -0.32}}, {"relaxed_in": "r2SCAN", "place": "the second atomic layer of InP", "sort": "in place of P", "height_over_the_boundary_A": -2.9, "neighbours": "3 In at 2.17 to 2.23 Å", "replaces_atom": 73, "moved_off_that_site_A": 0.5, "counts_as_the_interface": true, "energy_eV": {"r2SCAN": 0.0, "HSE06": 0.0}, "electron_barrier_shift_eV": {"r2SCAN": -0.17, "HSE06": -0.21}}, {"relaxed_in": "r2SCAN", "place": "the second atomic layer of InP", "sort": "in place of P", "height_over_the_boundary_A": -2.7, "neighbours": "4 In at 2.22 to 2.45 Å", "replaces_atom": 73, "counts_as_the_interface": true, "energy_eV": {"r2SCAN": 0.01, "HSE06": 0.05}, "electron_barrier_shift_eV": {"r2SCAN": -0.2, "HSE06": -0.25}}], "change_in_an_electrons_potential_energy": {"about": "In r²SCAN, with the dopant on that lowest site: the median over the other atoms in slices of 4 Å, against the deep atoms of InP.", "height_over_the_boundary_A": [-29, -26, -22, -18, -14, -10, -6, -2, 2, 6, 10, 14], "eV": [0.0, 0.0, 0.0, 0.0, 0.0, 0.0, 0.0, 0.05, 0.16, 0.17, 0.17, 0.16]}, "structures": {"about": "Cartesian positions in Å, both relaxed in r²SCAN. The doped one has the lowest site at the interface, and began from PET-MAD's relaxed structure. Atoms count from 1.", "cell": [[8.3535, 0.0, 0.0], [0.0, 8.3535, 0.0], [0.0, 0.0, 58.1638]], "boundary_z": 36.5, "held_atoms": [1, 2, 8, 9, 15, 16, 22, 23, 29, 30, 31, 32, 33, 34, 114, 115, 119, 120, 124, 125, 129, 130, 134, 135, 139, 140, 144, 145, 149, 150], "clean": ["P 4.171 6.384 7.728", "In 6.073 2.080 9.005", "P 6.258 4.172 10.475", "In 8.348 0.027 11.955", "P 8.349 2.090 13.452", "In 2.071 6.266 14.910", "P 2.084 0.001 16.388", "P 4.171 1.966 7.344", "In 6.446 6.257 9.005", "P 6.262 8.349 10.475", "In 8.348 4.154 11.955", "P 8.349 6.267 13.412", "In 2.096 2.089 14.910", "P 2.084 4.177 16.387", "P 8.348 6.140 7.344", "In 2.270 2.080 9.005", "P 2.085 4.172 10.475", "In 4.172 8.331 11.954", "P 4.172 2.090 13.412", "In 6.273 6.266 14.910", "P 6.261 0.001 16.388", "P 8.348 2.206 7.728", "In 1.896 6.257 9.005", "P 2.082 8.349 10.475", "In 4.172 4.204 11.955", "P 4.172 6.267 13.452", "In 6.248 2.089 14.910", "P 6.261 4.177 16.388", "H 4.171 7.615 7.033", "H 4.171 5.523 6.611", "H 4.171 3.371 7.124", "H 8.348 7.545 7.121", "H 8.348 3.435 7.030", "H 8.348 1.341 6.614", "In 4.173 4.180 17.865", "P 4.173 6.265 19.346", "In 6.260 2.088 20.821", "P 6.262 4.176 22.299", "In 8.350 -0.001 23.777", "P 8.350 2.087 25.255", "In 2.085 6.263 26.733", "P 2.086 -0.002 28.211", "In 4.174 4.174 29.689", "In 4.173 8.350 17.865", "P 4.173 2.088 19.341", "In 6.263 6.264 20.821", "P 6.262 -0.001 22.299", "In 8.350 4.175 23.777", "P 8.350 6.264 25.255", "In 2.086 2.086 26.733", "P 2.086 4.175 28.211", "In 4.174 -0.003 29.689", "In 8.349 4.174 17.865", "P 8.350 6.265 19.341", "In 2.086 2.088 20.821", "P 2.085 4.176 22.299", "In 4.173 -0.002 23.777", "P 4.174 2.087 25.255", "In 6.262 6.263 26.733", "P 6.262 -0.002 28.211", "In 8.351 4.174 29.689", "In 8.349 0.003 17.865", "P 8.350 2.088 19.346", "In 2.083 6.264 20.821", "P 2.085 -0.001 22.299", "In 4.173 4.176 23.777", "P 4.174 6.264 25.255", "In 6.262 2.086 26.733", "P 6.262 4.175 28.211", "In 8.351 -0.003 29.689", "P 8.351 6.262 31.167", "In 2.086 2.085 32.646", "P 2.086 4.173 34.131", "In 4.175 8.349 35.672", "P 4.174 6.262 31.167", "In 6.263 2.085 32.646", "P 6.263 4.174 34.131", "In 8.351 8.350 35.672", "Au 2.087 8.349 37.694", "Au -0.001 8.348 39.647", "Au 6.264 8.348 41.641", "Au -0.001 2.084 37.509", "Au 6.264 2.083 39.666", "Au 4.176 2.083 41.650", "Au 6.264 8.349 37.694", "Au 4.176 8.348 39.647", "Au 2.088 8.348 41.641", "Au 4.175 2.084 37.509", "Au 2.087 2.083 39.666", "Au -0.001 2.083 41.650", "P 8.351 2.086 31.167", "In 2.086 6.262 32.646", "P 2.086 8.350 34.131", "In 4.175 4.173 35.672", "P 4.174 2.086 31.167", "In 6.263 6.262 32.646", "P 6.263 8.350 34.131", "In 8.352 4.173 35.672", "Au 2.087 4.172 37.694", "Au -0.001 4.172 39.647", "Au 6.264 4.171 41.641", "Au -0.001 6.261 37.509", "Au 6.264 6.260 39.666", "Au 4.176 6.259 41.650", "Au 6.264 4.172 37.694", "Au 4.176 4.172 39.647", "Au 2.088 4.171 41.641", "Au 4.175 6.261 37.509", "Au 2.087 6.260 39.666", "Au -0.001 6.259 41.650", "Au 2.088 2.082 43.654", "Au 0.000 2.081 45.658", "Au 6.265 2.080 47.652", "Au 4.174 2.080 49.652", "Au 2.064 2.080 51.664", "Au 0.000 8.347 43.646", "Au 6.265 8.346 45.652", "Au 4.177 8.346 47.648", "Au 2.086 8.345 49.652", "Au 8.330 8.345 51.664", "Au 2.088 6.259 43.654", "Au 0.000 6.258 45.658", "Au 6.265 6.257 47.652", "Au 4.174 6.256 49.652", "Au 2.064 6.256 51.664", "Au 0.000 4.170 43.646", "Au 6.265 4.170 45.652", "Au 4.177 4.169 47.648", "Au 2.086 4.168 49.652", "Au 8.330 4.168 51.664", "Au 6.265 2.082 43.654", "Au 4.177 2.081 45.658", "Au 2.088 2.080 47.652", "Au 8.351 2.080 49.652", "Au 6.241 2.080 51.664", "Au 4.176 8.347 43.646", "Au 2.089 8.346 45.652", "Au 0.000 8.346 47.648", "Au 6.262 8.345 49.652", "Au 4.153 8.345 51.664", "Au 6.265 6.259 43.654", "Au 4.177 6.258 45.658", "Au 2.088 6.257 47.652", "Au 8.351 6.256 49.652", "Au 6.241 6.256 51.664", "Au 4.176 4.170 43.646", "Au 2.089 4.170 45.652", "Au 0.000 4.169 47.648", "Au 6.262 4.168 49.652", "Au 4.153 4.168 51.664"], "doped": ["P 4.171 6.384 7.890", "In 6.073 2.080 9.167", "P 6.246 4.173 10.635", "In 8.334 0.027 12.113", "P 8.326 2.090 13.608", "In 2.047 6.267 15.063", "P 2.051 0.001 16.539", "P 4.171 1.966 7.506", "In 6.446 6.257 9.167", "P 6.250 8.348 10.635", "In 8.334 4.155 12.113", "P 8.326 6.268 13.568", "In 2.072 2.089 15.062", "P 2.051 4.178 16.537", "P 8.348 6.140 7.506", "In 2.270 2.080 9.167", "P 2.073 4.172 10.635", "In 4.158 8.331 12.112", "P 4.150 2.090 13.568", "In 6.248 6.267 15.064", "P 6.227 0.001 16.542", "P 8.348 2.206 7.890", "In 1.896 6.257 9.167", "P 2.069 8.350 10.635", "In 4.158 4.204 12.113", "P 4.150 6.268 13.607", "In 6.223 2.088 15.064", "P 6.227 4.178 16.538", "H 4.171 7.615 7.195", "H 4.171 5.523 6.773", "H 4.171 3.371 7.286", "H 8.348 7.545 7.283", "H 8.348 3.435 7.192", "H 8.348 1.341 6.776", "In 4.137 4.180 18.014", "P 4.127 6.263 19.495", "In 6.215 2.090 20.964", "P 6.210 4.177 22.442", "In 8.293 0.000 23.913", "P 8.279 2.077 25.401", "In 2.024 6.269 26.858", "P 2.021 -0.002 28.340", "In 4.107 4.175 29.788", "In 4.136 8.351 18.018", "P 4.127 2.091 19.489", "In 6.219 6.263 20.964", "P 6.209 0.000 22.434", "In 8.287 4.175 23.933", "P 8.279 6.274 25.400", "In 2.025 2.082 26.858", "P 2.020 4.175 28.317", "In 4.053 -0.002 29.891", "In 8.315 4.174 18.012", "P 8.307 6.264 19.486", "In 2.039 2.093 20.969", "P 2.027 4.176 22.455", "In 4.119 -0.001 23.906", "P 4.115 2.080 25.387", "In 6.189 6.288 26.881", "P 6.165 -0.002 28.406", "In 8.276 4.175 29.778", "In 8.315 0.004 18.016", "P 8.307 2.091 19.492", "In 2.036 6.260 20.969", "P 2.029 0.000 22.437", "In 4.123 4.176 23.921", "P 4.115 6.272 25.388", "In 6.188 2.062 26.881", "P 6.188 4.175 28.316", "In 8.303 -0.002 29.829", "P 8.286 6.241 31.267", "In 1.972 2.260 32.804", "O 1.763 4.174 33.815", "In 4.152 8.349 35.692", "P 4.065 6.213 31.321", "In 6.196 2.102 32.725", "P 6.312 4.173 34.203", "In 8.333 8.349 35.683", "Au 2.108 8.350 37.702", "Au 0.054 8.348 39.627", "Au 6.305 8.348 41.603", "Au 0.048 2.128 37.428", "Au 6.325 2.102 39.636", "Au 4.222 2.088 41.629", "Au 6.321 8.350 37.705", "Au 4.205 8.349 39.645", "Au 2.122 8.348 41.610", "Au 4.239 2.060 37.532", "Au 2.124 2.118 39.630", "Au 0.031 2.086 41.632", "P 8.286 2.109 31.267", "In 1.973 6.089 32.803", "P 2.051 8.351 34.151", "In 4.226 4.173 35.735", "P 4.065 2.136 31.321", "In 6.196 6.245 32.726", "P 6.227 8.350 34.165", "In 8.624 4.175 35.477", "Au 2.133 4.172 37.516", "Au 0.101 4.172 39.603", "Au 6.306 4.172 41.610", "Au 0.048 6.218 37.429", "Au 6.325 6.243 39.635", "Au 4.222 6.255 41.629", "Au 6.345 4.172 37.692", "Au 4.183 4.172 39.604", "Au 2.133 4.172 41.639", "Au 4.239 6.286 37.532", "Au 2.124 6.226 39.629", "Au 0.031 6.257 41.632", "Au 2.117 2.076 43.632", "Au 0.019 2.083 45.649", "Au 6.273 2.085 47.648", "Au 4.174 2.080 49.652", "Au 2.064 2.080 51.664", "Au 0.022 8.347 43.632", "Au 6.284 8.346 45.654", "Au 4.184 8.346 47.643", "Au 2.086 8.345 49.652", "Au 8.330 8.345 51.664", "Au 2.117 6.265 43.631", "Au 0.019 6.257 45.649", "Au 6.273 6.253 47.648", "Au 4.174 6.257 49.652", "Au 2.064 6.257 51.664", "Au 0.031 4.171 43.633", "Au 6.286 4.170 45.634", "Au 4.186 4.169 47.643", "Au 2.086 4.168 49.652", "Au 8.330 4.168 51.664", "Au 6.293 2.075 43.638", "Au 4.194 2.082 45.647", "Au 2.098 2.081 47.647", "Au 8.351 2.080 49.652", "Au 6.241 2.080 51.664", "Au 4.210 8.348 43.627", "Au 2.107 8.347 45.636", "Au 0.011 8.346 47.644", "Au 6.262 8.345 49.652", "Au 4.153 8.345 51.664", "Au 6.293 6.266 43.638", "Au 4.194 6.258 45.647", "Au 2.098 6.257 47.647", "Au 8.351 6.257 49.652", "Au 6.241 6.257 51.664", "Au 4.212 4.171 43.633", "Au 2.109 4.170 45.638", "Au 0.010 4.169 47.644", "Au 6.262 4.168 49.652", "Au 4.153 4.168 51.664"]}, "notes_on_the_results": {"warnings": ["At the interface, the lowest site is a distorted one only at the higher density, and the lower density's values take an undistorted one."]}, "run_times": ["r²SCAN relaxation in our DFT code, 16 runs (150 atoms): 267 to 839 s each on 16 vCPUs (AMD EPYC).", "search of the dopant's sites with the learned potential PET-MAD (150 atoms): 143 s on 16 vCPUs (Intel Xeon).", "r²SCAN single point in our DFT code, 9 runs (150 to 300 atoms): 297 to 732 s each on 32 vCPUs (AMD EPYC).", "r²SCAN single point in our DFT code, 16 runs (150 atoms): 121 to 856 s each on 16 vCPUs (AMD EPYC).", "HSE06 single point in our DFT code, 5 runs (150 atoms): 386 to 855 s each on 60 vCPUs (AMD EPYC, Intel Xeon).", "HSE06 single point in our DFT code, 5 runs (150 atoms): 199 to 359 s each on 32 vCPUs (AMD EPYC).", "r²SCAN relaxation in our DFT code, 8 runs (300 atoms): 435 to 1,060 s each on 32 vCPUs (AMD EPYC).", "r²SCAN band edges of a bulk crystal in our DFT code, 2 runs (2 atoms): 6 to 7 s each on 16 vCPUs (AMD EPYC).", "HSE06 band edges of a bulk crystal in our DFT code (2 atoms): 11 s on 16 vCPUs (AMD EPYC)."]}